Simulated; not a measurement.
{"formula": "Ca3WO6", "space_group": "P2_1/c", "property": "point defect", "of": {"defect": "W vacancy"}, "method": {"name": "r²SCAN supercell at one k-point, searched from several starting structures in PBEsol, relaxed in VASP, given its energies by single points in our DFT code, corrected for its size, and set against HSE06's band edges, with VASP's changes of energy in a larger supercell of 200 atoms", "program": "VASP 6.6.1 for the supercells' structures, with our DFT code for their energies, our DFT code for the band edges and the permittivity, and pydefect 0.10.1 for the correction", "known_error": "This sort of defect wasn't checked systematically, but donors' levels deeper than 0.1 eV were 0.4 eV from measured ones on average, and anion vacancies' 0.6 eV; formation energies were 0.5 eV off for Schottky and Frenkel pairs, nearly all in halides, and a like calculation of neutral oxygen vacancies was 0.8 eV off; those tests had no larger supercell. All those tests but the oxygen vacancies' had VASP's energies for the supercells, and not our DFT code's. The cells weren't relaxed again in our DFT code, which would usually change the energies only slightly."}, "notes": ["Charges from +4 to −6 were calculated, in a supercell of 80 atoms whose images lie 11.1 Å apart. There, at one mean-value k-point, away from Γ, VASP relaxed 98 defect structures with PBEsol, and then, with r²SCAN, the best at each charge that the defect held. A relaxation stops, often at its first step in the second functional, once it is predicted to gain under 4 meV more in the first or 8 meV in the second, and that gain is counted. One that runs out of steps may have up to 50 meV left. The size correction (after Kumagai and Oba) uses a static permittivity of 19 to 33 by axis.", "The remaining notes are on the crystal's structure and ground state.", "A real form can lie above another if it is made at high pressure or temperature. DFT can also misrank two forms, as r²SCAN puts rutile above anatase, and hcp Co above bcc.", "In a wide-gap oxide of Ti, V, Nb, Ta, Mo or W, the gap in r²SCAN is typically 0 to 15% below the measured edge of absorption, by our tests."], "caution": "Some of these results are doubtful; see the notes after them.", "values": {"host_band_gap_eV": 4.68, "stable_charges": null, "transition_levels": [{"charges": "+4/+3", "above_valence_band_eV": null, "below_conduction_band_eV": null}, {"charges": "+3/+2", "above_valence_band_eV": 1.35, "below_conduction_band_eV": 3.33}, {"charges": "+2/-2", "above_valence_band_eV": null, "below_conduction_band_eV": null}, {"charges": "-2/-4", "above_valence_band_eV": null, "below_conduction_band_eV": null}, {"charges": "-4/-6", "above_valence_band_eV": 3.76, "below_conduction_band_eV": 0.92}], "formation_energy_with_fermi_level_at_valence_band_top_eV": {"+4": null, "+3": 2.44, "+2": 3.79, "+1": 6.44, "0": 8.6, "-1": 10.36, "-2": 12.04, "-4": 16.3, "-6": 23.82}, "formation_energy_with_fermi_level_in_mid_gap_eV": null, "growth_for_these_energies": {"favours_the_defect": "most", "chemical_potentials_from_elements_at_0_K_eV": {"W": -7.98}, "in_equilibrium_with": ["O₂ gas at 1000 K and 1 bar", "solid CaO from the Materials Project"]}, "opposite_growth": {"chemical_potentials_from_elements_at_0_K_eV": {"W": 0.0}, "in_equilibrium_with": ["elemental W"], "adds_to_formation_energy_eV": 7.98}, "unpaired_electrons": {"+4": 2, "+3": 1, "+2": 0, "-2": 0, "-4": 0, "-6": 0}}, "structure": {"cell": {"a": 5.527, "b": 5.814, "c": 9.693, "beta": 124.47}, "sites": [["Ca", "2a", 0, 0, 0], ["Ca", "4e", 0.2265, 0.0586, 0.7431], ["W", "2d", 0.5, 0, 0.5], ["O", "4e", 0.1658, 0.1755, 0.4496], ["O", "4e", 0.2609, 0.7251, 0.4279], ["O", "4e", 0.3912, 0.0545, 0.2753]], "relaxed_in": "r²SCAN", "starting_structure": "a measured one from the Crystallography Open Database"}, "ground_state": {"method": "r²SCAN", "program": "our DFT code", "energy_above_hull_meV_per_atom": 8, "magnetic_order": "none"}, "notes_on_the_results": {"notes": ["Aligned by the mean electrostatic potential, HSE06's valence-band top lies 0.73 eV below r²SCAN's, and its conduction-band bottom 0.42 eV above r²SCAN's, whose gap is 3.53 eV with the supercell's settings. These values leave out spin–orbit coupling, which narrows the ground state's gap by 0.07 eV. Unless it is said below, a deep level stays put while those edges move, so its depth changes by that edge's shift.", "The formation energies and levels are from single points in our DFT code with r²SCAN, at the same k-point, on the structures that VASP relaxed: the perfect cell's and the defect's at charges of +4, +3, +2, +1, 0, −1, −2, −3, −4, −5 and −6, and also as the trapped hole distorts it. The elements' energies are our DFT code's too, as the chemical potentials are. The structures, the spins, the orbitals that decide which states count, the changes in the larger supercell and the relaxation that follows a capture are VASP's. So are r²SCAN's own gap and band edges above, and the energy by which the perfect crystal traps a carrier, which therefore compares only roughly with the energies here.", "With r²SCAN, VASP also relaxed the states that are stable or nearly so in a larger supercell, of 200 atoms whose images lie 14.8 Å apart, and corrected them likewise. That changed their energies by −0.30 eV at +3, −0.23 eV at +2, −0.01 eV at +1, +0.18 eV at 0, +0.10 eV at −1, −0.28 eV at −2, −0.86 eV at −4, −0.81 eV at −5, −0.78 eV at −5 with the hole trapped and −1.14 eV at −6. The results include those changes, while the structures, the relaxation that follows a capture and the energy of any state that wasn't run there are the first cell's. Counting from the valence-band top, the first cell alone gave (+4/+3) at 0.68 eV; (+3/+2) at 1.28 eV; (+2/−2) at 2.08 eV; (−2/−4) at 2.42 eV; (−4/−6) at 3.90 eV. Not all of that is settled. A still larger cell might move (−2/−4), (−4/−6) and the formation energy by up to as much again, either way.", "Not every state passed its checks in the larger supercell: at a charge of +4, not every run there finished and came to rest; at a charge of −3, not every run there finished and came to rest. So that cell gives no settled energy at a charge of +4 or −3. Any figure for those charges is only rough, and takes its change from the nearest states that passed, as −0.30 eV at +4 and −0.57 eV at −3. That leaves the list of stable charges, the formation energy in mid-gap and the levels (+4/+3), (+2/−2) and (−2/−4) unsettled.", "The structure changes from the first supercell to the larger, by about 0.3 Å at a charge of +1, 0.3 Å at a charge of −1 and 0.3 Å at a charge of −2. So the energy at such a charge is that of the new form, while any structure that is described for it is the first cell's, which a larger crystal may not have.", "At so high a charge as +3, −4, −5 and −6, a cell of twice the volume isn't known to be more accurate than the first, so what rests on its change there is less sure.", "The level (−4/−6) takes more than one electron at once (negative U), and there the charge −5 lies 0.40 eV higher with its hole self-trapped (and its self-interaction taken out).", "At a charge of −6, its 6 nearest O (at first 1.93 Å away) move by 0.2 to 0.4 Å outwards. At a charge of −4, one Ca atom nearby moves 3.2 Å, into the empty site, and then has 6 O at 2.15 to 2.37 Å, and two O have formed a bond of 1.47 Å. At a charge of −2, one Ca atom nearby moves 3.4 Å, into the empty site, and then has 6 O at 2.12 to 2.30 Å, and 4 atoms have between them formed 2 O–O bonds of 1.48 to 1.51 Å. At a charge of +2, one O atom nearby moves 1.6 Å, and then has 2 O at 1.46 Å, while one other O atom moves 1.6 Å, and 6 atoms have between them formed 4 O–O bonds of 1.47 Å. At a charge of +3, with one unpaired electron and 77% of the atoms' spin on four O, one O atom nearby moves 1.7 Å, and then has 2 O at 1.41 Å, while one other O atom moves 1.7 Å, and 6 atoms have between them formed 4 O–O bonds of 1.41 Å.", "At a charge of 0 it or the atoms near it can rearrange, but the best such structure that was found seems to miss being stable by 0.68 eV (which isn't settled) where it comes nearest: one O atom nearby moves 1.1 Å, and then has 2 O at 1.39 to 1.66 Å, while one other O atom moves 1.0 Å, and 4 atoms have between them formed 2 O–O bonds of 1.40 Å.", "No figures are given for its capture of an electron at a charge of −2, since the larger supercell changed the energies of the two charges very unequally, but the atoms' relaxation between them was calculated only in the smaller one.", "At a charge of +2 and 0 at least one starting structure didn't settle, or rearranged the whole cell, and is left out. At a charge of −4 or above, the vacancy's holes can bond the anions around it in many ways. So further starting structures brought those anions together, or moved one towards the empty site. The most promising new structures, if any, were also relaxed in r²SCAN, and count where it finds them clearly lower. A still lower one isn't ruled out. At a charge of −6 the correction for the cell's size is 5.5 eV. It takes the charge as a point, and hasn't been tested here at so high a charge, so what rests on that state is less sure than usual.", "These numbers aren't settled, and are only for information. With the Fermi level at the valence-band top, the formation energy came out at 1.76 eV at a charge of +4 and 14.19 eV at −3. Counted from the valence-band top, the runs put the level (+4/+3) at 0.68 eV, the level (+2/−2) at 2.06 eV and the level (−2/−4) at 2.13 eV.", "With the Fermi level at the valence-band top, the formation energy is 20.45 eV at a charge of −5. By these runs that charge is never stable.", "O₂ is taken as no richer than at 1000 K and 1 bar, and all else is at 0 K. With the Fermi level less than 0.71 eV below the conduction-band bottom its energy is below zero, so it would form until it had pushed the Fermi level back.", "The size correction reaches 5.5 eV in the first supercell, so the energy at a charge of −4 and −6 is less sure. By this method, the last hole at a charge of +4 is bound hardly more deeply, if at all, than one that traps itself in the perfect crystal, which gains 0.90 eV with its self-interaction avoided. So it may belong or pass to the host, and that charge may not be stable. Its structure at a charge of +4 isn't described here, and may differ by bonds that are broken or made. At a charge of −4 and −2 it has in effect become Ca on W's site beside a vacancy of Ca. No barrier to that change was calculated, so a plain vacancy may persist, with other levels. Only the nearest neighbours are listed, so longer bonds may be left out. In such a compound of W, HSE06's gap may be too wide as well as too narrow, and the levels' depths err with it. The edges' error also passes into the formation energies of charged states, and of those with a shallow or localised carrier.", "At some charges this defect may be lower with a carrier that traps itself beside it, since such a trap wasn't sought at every charge. So the values that this is likeliest to change aren't given, and the others are for the structures that were found.", "The remaining notes are on the crystal's structure and ground state.", "The crystal lies 8 meV per atom above another structure of this formula, one from the Materials Project in space group R-3."]}, "run_times": {"this_property": ["Our DFT code, r²SCAN single point (20 atoms, 36 k-points): 11 s on 4 vCPUs (Intel Xeon Platinum 8488C).", "Our DFT code, HSE06 single point with band energies (20 atoms, 24 k-points, bands at 6 k-points): 92 s on 16 vCPUs (Intel Xeon).", "Our DFT code, r²SCAN single point with band energies (20 atoms, 72 k-points, bands at 4 k-points): 17 s on 4 vCPUs (Intel Xeon).", "Our DFT code, r²SCAN DFPT Γ-point phonons, permittivity and Born charges with their ground state (20 atoms, 36 k-points, further k-points of its own for the field's response): 55 s on 16 vCPUs (AMD EPYC).", "pydefect, finite-size charge corrections, 132 runs: 1 to 5 s each on 4 vCPUs, summing to 5.5 min.", "Our DFT code, r²SCAN single point, 13 runs (1 k-point): from 22 s (79 atoms) to 65 s (79 atoms, spin-polarised, charged cell) on 4 vCPUs (Intel Xeon), summing to 8.5 min.", "Our DFT code, r²SCAN single point with band energies (20 atoms, 72 k-points, bands at 14 k-points): 15 s on 4 vCPUs (Intel Xeon).", "Its runs, timed or not, include those on the perfect crystal, and any on an element, but not those behind its hull of competing phases."]}}